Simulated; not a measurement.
{"material": "AuCu₃ on diamond(110)", "family": "contacts to diamond", "design": {"semiconductor": "diamond", "face": "(110)", "contact": "AuCu3", "termination": null}, "name": "AuCu₃ on diamond(110)", "semiconductor": "diamond", "semiconductor_face": "(110)", "contact": "AuCu3", "contact_structure": "relaxed from COD 9013496", "contact_space_group": "Pm-3m", "spin": "none, so any magnetic order is left out", "terminating_element": null, "segregated_element": null, "method": "Periodic cells of alternating semiconductor and contact, each with two interfaces and its own orientation of the contact, which takes the strain. The learned potential PET-MAD chose each cell's endings and arrangement. Our DFT code then relaxed all but the semiconductor's middle in r²SCAN (PAW, 480 eV). A barrier joins r²SCAN's Fermi level to the bulk's HSE06 band edges through the electrostatic potential in that middle, with spin–orbit coupling in the valence edge. It and the interface energy are means of the cell's two interfaces. The interface energy is against the bulk semiconductor and the strained contact, whose strain energy is the learned potential's, at the chemical potentials given, which are in the middle of any range that is left free, and against the pure element for any added atoms. That with no reservoir has each cell at the potentials that favour it least, of those that the two crystals allow. A relaxation has settled once its forces are under 0.12 eV/Å and the next step promises under 0.03 eV, or once they are under 0.35 eV/Å and two steps have gained under 0.03 eV.", "check_against_measurements": {"summary": "This method failed its comparison with measurements on such contacts. Against published hole barriers of 38 contacts on bare or terminated diamond, it was 0.62 eV off (root mean square), and 0.31 eV too high on average. The difference between two contacts or terminations was 0.66 eV off, which ties with the 0.67 eV of predicting none. Compounds and interface energies are unchecked. That comparison came before terminated faces were made to keep their order, and a rerun of most of those cases was no better. The calculated gap is 5.30 eV, against a measured 5.47 (as quoted by Baumann and Nemanich, Journal of Applied Physics 83, 2072, 1998). So these values are this method's, and aren't known to be a real contact's.", "properties": {}}, "notes": ["every interface is clean and at 0 K; the search lets the outer 3 to 4 Å of each crystal mix, which for a reactive metal can take up most or all of the contact, as that may be only 11 Å thick", "the search is short and can miss the lowest arrangement, and the barriers have no image lowering or band bending", "the k-mesh is shifted to leave out the zone's centre, so states at a band's very edge aren't sampled; a negative barrier means that the Fermi level lies in the band, and its size is rough", "VASP supplied the band edges' small steps from the k-mesh to the true extrema, and the spin–orbit shift"], "electron_barrier_eV": 4.07, "hole_barrier_eV": 1.23, "hse06_band_gap_eV": 5.3, "interface_energy_J_per_m2": 4.49, "interface_energy_with_no_reservoir_J_per_m2": 4.52, "values_are": "means over the cells", "cells_without_a_result": 0, "barrier_standard_error_eV": 0.08, "barrier_standard_error_is": "from the 0.14 eV by which such a contact's cells usually scatter", "chemical_potentials_against_the_elements_eV": {"C": 0.0, "Au": -0.08, "Cu": -0.03}, "cells": [{"contact_face": "(100)", "contact_strains_percent": [1.1, -4.7], "area_angstrom2": 53.8, "formula": "C144Au12Cu44", "electron_barrier_eV": 4.09, "hole_barrier_eV": 1.21, "interface_energy_J_per_m2": 4.46, "k_mesh": [4, 4, 1], "largest_force_eV_per_angstrom": 0.338, "relaxation_settled": true, "thickest_mixed_layer_angstrom": 0.0, "contact_atoms": 56, "contact_atoms_over_3.6_angstrom_from_the_semiconductors": 40, "structure_from_the_learned_potential": {"lattice_angstrom": [[0.0, 7.121, 0.0], [-7.553, 0.0, 0.0], [-0.021, -1.787, 28.825]], "species": ["Cu", "Cu", "Cu", "Cu", "Au", "Au", "Au", "Au", "Cu", "Cu", "Cu", "Cu", "Cu", "Cu", "Cu", "Cu", "C", "C", "C", "C", "C", "C", "C", "C", "C", "C", "C", "C", "C", "C", "C", "C", "C", "C", "C", "C", "C", "C", "C", "C", "C", "C", "C", "C", "C", "C", "C", "C", "C", "C", "C", "C", "C", "C", "C", "C", "C", "C", "C", "C", "C", "C", "C", "C", "C", "C", "C", "C", "C", "C", "C", "C", "C", "C", "C", "C", "C", "C", "C", "C", "C", "C", "C", "C", "C", "C", "C", "C", "C", "C", "C", "C", "C", "C", "C", "C", "C", "C", "C", "C", "C", "C", "C", "C", "C", "C", "C", "C", "C", "C", "C", "C", "C", "C", "C", "C", "C", "C", "C", "C", "C", "C", "C", "C", "C", "C", "C", "C", "C", "C", "C", "C", "C", "C", "C", "C", "C", "C", "C", "C", "C", "C", "C", "C", "C", "C", "C", "C", "C", "C", "C", "C", "C", "C", "C", "C", "C", "C", "C", "C", "Cu", "Cu", "Cu", "Cu", "Cu", "Cu", "Cu", "Cu", "Au", "Au", "Au", "Au", "Cu", "Cu", "Cu", "Cu", "Cu", "Cu", "Cu", "Cu", "Cu", "Cu", "Cu", "Cu", "Cu", "Au", "Cu", "Au", "Cu", "Au", "Cu", "Au", "Cu", "Cu", "Cu", "Cu", "Cu", "Cu", "Cu", "Cu"], "cartesian_positions_angstrom": [[-0.606, 0.442, -10.807], [-4.383, 4.003, -10.806], [-4.382, 0.444, -10.575], [-0.606, 4.006, -10.575], [-2.501, 5.778, -10.52], [-6.276, 5.792, -10.517], [-2.487, 2.218, -10.517], [-6.265, 2.231, -10.514], [-0.669, 6.23, -8.745], [-4.443, 5.333, -8.743], [-4.323, 2.678, -8.741], [-0.547, 1.766, -8.74], [-2.092, 4.017, -8.436], [-2.896, 0.461, -8.433], [-5.866, 0.431, -8.433], [-6.681, 3.991, -8.432], [-5.076, 6.174, -6.908], [-1.298, 5.401, -6.904], [-7.502, 2.613, -6.907], [-3.724, 1.844, -6.904], [-6.252, 1.774, -6.884], [-6.326, 5.336, -6.887], [-2.548, 6.242, -6.884], [-2.473, 2.679, -6.885], [-1.234, 1.866, -6.86], [-5.012, 2.585, -6.862], [-3.788, 5.434, -6.858], [-0.011, 6.146, -6.86], [-7.555, 0.014, -5.679], [-5.028, 3.573, -5.678], [-1.253, 0.878, -5.68], [-3.777, 4.44, -5.686], [-5.04, 0.015, -5.676], [-7.541, 3.574, -5.676], [-1.264, 4.435, -5.672], [-3.766, 0.875, -5.676], [-2.516, 3.586, -5.658], [-2.516, 0.028, -5.657], [-6.293, 4.43, -5.658], [-6.29, 0.866, -5.655], [-5.032, 6.23, -4.413], [-1.252, 1.78, -4.41], [-3.777, 5.345, -4.416], [-0.0, 2.667, -4.411], [-1.256, 5.343, -4.402], [-5.035, 2.671, -4.403], [-0.002, 6.234, -4.403], [-3.781, 1.783, -4.408], [-2.516, 2.669, -4.41], [-2.515, 6.236, -4.407], [-6.291, 5.342, -4.406], [-6.295, 1.781, -4.407], [0.0, 0.0, -3.147], [-1.259, 4.451, -3.147], [0.0, 3.561, -3.147], [-1.259, 0.89, -3.147], [-5.036, 0.0, -3.147], [-6.294, 4.451, -3.147], [-5.036, 3.561, -3.147], [-6.294, 0.89, -3.147], [-2.518, 0.0, -3.147], [-3.777, 4.451, -3.147], [-2.518, 3.561, -3.147], [-3.777, 0.89, -3.147], [-6.294, 1.78, -1.888], [0.0, 6.231, -1.888], [-6.294, 5.341, -1.888], [0.0, 2.67, -1.888], [-3.777, 1.78, -1.888], [-5.036, 6.231, -1.888], [-3.777, 5.341, -1.888], [-5.036, 2.67, -1.888], [-1.259, 1.78, -1.888], [-2.518, 6.231, -1.888], [-1.259, 5.341, -1.888], [-2.518, 2.67, -1.888], [-5.036, 3.561, -0.629], [-6.294, 0.89, -0.629], [-5.036, 0.0, -0.629], [-6.294, 4.451, -0.629], [-2.518, 3.561, -0.629], [-3.777, 0.89, -0.629], [-2.518, 0.0, -0.629], [-3.777, 4.451, -0.629], [0.0, 3.561, -0.629], [-1.259, 0.89, -0.629], [0.0, 0.0, -0.629], [-1.259, 4.451, -0.629], [-3.777, 5.341, 0.629], [-5.036, 2.67, 0.629], [-3.777, 1.78, 0.629], [-5.036, 6.231, 0.629], [-1.259, 5.341, 0.629], [-2.518, 2.67, 0.629], [-1.259, 1.78, 0.629], [-2.518, 6.231, 0.629], [-6.294, 5.341, 0.629], [-7.553, 2.67, 0.629], [-6.294, 1.78, 0.629], [-7.553, 6.231, 0.629], [-2.518, 0.0, 1.888], [-3.777, 4.451, 1.888], [-2.518, 3.561, 1.888], [-3.777, 0.89, 1.888], [0.0, 0.0, 1.888], [-1.259, 4.451, 1.888], [0.0, 3.561, 1.888], [-1.259, 0.89, 1.888], [-5.036, 0.0, 1.888], [-6.294, 4.451, 1.888], [-5.036, 3.561, 1.888], [-6.294, 0.89, 1.888], [-1.259, 1.78, 3.147], [-2.518, 6.231, 3.147], [-1.259, 5.341, 3.147], [-2.518, 2.67, 3.147], [-6.294, 1.78, 3.147], [-7.553, 6.231, 3.147], [-6.294, 5.341, 3.147], [-7.553, 2.67, 3.147], [-3.777, 1.78, 3.147], [-5.036, 6.231, 3.147], [-3.777, 5.341, 3.147], [-5.036, 2.67, 3.147], [-0.012, 0.0, 4.41], [-7.561, 3.563, 4.411], [-6.3, 4.454, 4.41], [-2.519, -0.0, 4.409], [-3.779, 4.443, 4.412], [-5.038, 3.562, 4.41], [-6.296, 0.889, 4.404], [-3.782, 0.89, 4.416], [-2.516, 3.557, 4.409], [-1.259, 4.456, 4.413], [-5.036, 0.0, 4.411], [-1.264, 0.895, 4.406], [-6.298, 5.365, 5.663], [-2.52, 2.647, 5.663], [-6.296, 1.806, 5.656], [-2.524, 6.212, 5.663], [-7.548, 6.216, 5.68], [-5.046, 2.653, 5.673], [-3.772, 1.796, 5.68], [-1.272, 5.359, 5.68], [-0.006, 2.66, 5.683], [-3.783, 5.348, 5.686], [-1.257, 1.793, 5.682], [-5.032, 6.227, 5.687], [-1.241, 0.799, 6.86], [-0.03, 3.654, 6.86], [-3.804, 4.352, 6.86], [-5.017, 0.094, 6.866], [-6.335, 4.452, 6.889], [-2.559, 3.556, 6.89], [-6.26, 0.896, 6.885], [-2.485, 7.119, 6.892], [-7.509, 0.057, 6.909], [-5.088, 3.61, 6.907], [-3.733, 0.835, 6.91], [-1.314, 4.399, 6.91], [-2.931, 2.206, 8.434], [-2.098, 5.766, 8.434], [-6.698, 5.791, 8.437], [-5.881, 2.229, 8.439], [-0.69, 3.531, 8.743], [-4.342, 7.092, 8.745], [-0.565, 0.892, 8.746], [-4.466, 4.448, 8.747], [-2.51, 0.441, 10.518], [-2.52, 4.003, 10.518], [-6.284, 0.43, 10.52], [-6.3, 3.989, 10.52], [-4.403, 2.218, 10.586], [-0.626, 5.778, 10.586], [-0.628, 2.214, 10.816], [-4.404, 5.775, 10.817], [-0.626, 4.045, 12.505], [-6.307, 5.775, 12.488], [-4.401, 3.948, 12.506], [-2.501, 5.778, 12.488], [-0.628, 0.387, 12.505], [-6.278, 2.214, 12.489], [-4.404, 0.485, 12.504], [-2.53, 2.218, 12.487], [-0.626, 5.777, 14.452], [-6.29, 3.997, 14.416], [-4.403, 5.778, 14.378], [-2.513, 3.997, 14.415], [-0.626, 2.217, 14.378], [-6.292, 0.436, 14.415], [-4.403, 2.217, 14.452], [-2.515, 0.436, 14.415], [-0.625, 3.95, 16.324], [-6.278, 5.781, 16.343], [-4.402, 4.046, 16.324], [-2.53, 5.777, 16.342], [-0.627, 0.486, 16.325], [-6.307, 2.218, 16.343], [-4.404, 0.389, 16.326], [-2.502, 2.214, 16.342]]}, "structure_relaxed_in_r2scan": {"lattice_angstrom": [[0.0, 7.121, 0.0], [-7.553, 0.0, 0.0], [-0.012, -1.781, 28.853]], "species": ["Cu", "Cu", "Cu", "Cu", "Au", "Au", "Au", "Au", "Cu", "Cu", "Cu", "Cu", "Cu", "Cu", "Cu", "Cu", "C", "C", "C", "C", "C", "C", "C", "C", "C", "C", "C", "C", "C", "C", "C", "C", "C", "C", "C", "C", "C", "C", "C", "C", "C", "C", "C", "C", "C", "C", "C", "C", "C", "C", "C", "C", "C", "C", "C", "C", "C", "C", "C", "C", "C", "C", "C", "C", "C", "C", "C", "C", "C", "C", "C", "C", "C", "C", "C", "C", "C", "C", "C", "C", "C", "C", "C", "C", "C", "C", "C", "C", "C", "C", "C", "C", "C", "C", "C", "C", "C", "C", "C", "C", "C", "C", "C", "C", "C", "C", "C", "C", "C", "C", "C", "C", "C", "C", "C", "C", "C", "C", "C", "C", "C", "C", "C", "C", "C", "C", "C", "C", "C", "C", "C", "C", "C", "C", "C", "C", "C", "C", "C", "C", "C", "C", "C", "C", "C", "C", "C", "C", "C", "C", "C", "C", "C", "C", "C", "C", "C", "C", "C", "C", "Cu", "Cu", "Cu", "Cu", "Cu", "Cu", "Cu", "Cu", "Au", "Au", "Au", "Au", "Cu", "Cu", "Cu", "Cu", "Cu", "Cu", "Cu", "Cu", "Cu", "Cu", "Cu", "Cu", "Cu", "Au", "Cu", "Au", "Cu", "Au", "Cu", "Au", "Cu", "Cu", "Cu", "Cu", "Cu", "Cu", "Cu", "Cu"], "cartesian_positions_angstrom": [[-0.618, 0.443, -10.844], [-4.394, 4.003, -10.844], [-4.395, 0.443, -10.584], [-0.618, 4.004, -10.584], [-2.507, 5.786, -10.511], [-6.283, 5.782, -10.51], [-2.506, 2.225, -10.506], [-6.283, 2.221, -10.506], [-0.678, 6.31, -8.74], [-4.454, 5.256, -8.738], [-4.336, 2.761, -8.734], [-0.559, 1.683, -8.732], [-2.059, 4.016, -8.443], [-2.955, 0.458, -8.442], [-5.835, 0.427, -8.442], [-6.733, 3.987, -8.442], [-5.092, 6.186, -6.899], [-1.313, 5.376, -6.905], [-7.494, 2.625, -6.898], [-3.722, 1.817, -6.9], [-6.248, 1.773, -6.883], [-6.338, 5.336, -6.884], [-2.557, 6.227, -6.886], [-2.477, 2.671, -6.879], [-1.232, 1.868, -6.858], [-5.009, 2.58, -6.863], [-3.802, 5.427, -6.857], [-0.027, 6.141, -6.86], [-7.561, 0.007, -5.692], [-5.032, 3.566, -5.695], [-1.255, 0.884, -5.685], [-3.784, 4.442, -5.685], [-5.043, 0.009, -5.674], [-7.545, 3.572, -5.675], [-1.269, 4.437, -5.678], [-3.768, 0.876, -5.673], [-2.518, 3.579, -5.658], [-2.517, 0.018, -5.671], [-6.295, 4.43, -5.663], [-6.294, 0.866, -5.664], [-5.034, 6.23, -4.408], [-1.257, 1.783, -4.404], [-3.781, 5.345, -4.406], [-0.007, 2.672, -4.411], [-1.256, 5.34, -4.409], [-5.039, 2.669, -4.408], [0.001, 6.231, -4.407], [-3.78, 1.782, -4.409], [-2.518, 2.668, -4.4], [-2.52, 6.234, -4.408], [-6.292, 5.34, -4.404], [-6.302, 1.78, -4.407], [0.0, 0.0, -3.147], [-1.259, 4.451, -3.147], [0.0, 3.561, -3.147], [-1.259, 0.89, -3.147], [-5.036, 0.0, -3.147], [-6.294, 4.451, -3.147], [-5.036, 3.561, -3.147], [-6.294, 0.89, -3.147], [-2.518, 0.0, -3.147], [-3.777, 4.451, -3.147], [-2.518, 3.561, -3.147], [-3.777, 0.89, -3.147], [-6.294, 1.78, -1.888], [0.0, 6.231, -1.888], [-6.294, 5.341, -1.888], [0.0, 2.67, -1.888], [-3.777, 1.78, -1.888], [-5.036, 6.231, -1.888], [-3.777, 5.341, -1.888], [-5.036, 2.67, -1.888], [-1.259, 1.78, -1.888], [-2.518, 6.231, -1.888], [-1.259, 5.341, -1.888], [-2.518, 2.67, -1.888], [-5.036, 3.561, -0.629], [-6.294, 0.89, -0.629], [-5.036, 0.0, -0.629], [-6.294, 4.451, -0.629], [-2.518, 3.561, -0.629], [-3.777, 0.89, -0.629], [-2.518, 0.0, -0.629], [-3.777, 4.451, -0.629], [0.0, 3.561, -0.629], [-1.259, 0.89, -0.629], [0.0, 0.0, -0.629], [-1.259, 4.451, -0.629], [-3.777, 5.341, 0.629], [-5.036, 2.67, 0.629], [-3.777, 1.78, 0.629], [-5.036, 6.231, 0.629], [-1.259, 5.341, 0.629], [-2.518, 2.67, 0.629], [-1.259, 1.78, 0.629], [-2.518, 6.231, 0.629], [-6.294, 5.341, 0.629], [-7.553, 2.67, 0.629], [-6.294, 1.78, 0.629], [-7.553, 6.231, 0.629], [-2.518, 0.0, 1.888], [-3.777, 4.451, 1.888], [-2.518, 3.561, 1.888], [-3.777, 0.89, 1.888], [0.0, 0.0, 1.888], [-1.259, 4.451, 1.888], [0.0, 3.561, 1.888], [-1.259, 0.89, 1.888], [-5.036, 0.0, 1.888], [-6.294, 4.451, 1.888], [-5.036, 3.561, 1.888], [-6.294, 0.89, 1.888], [-1.259, 1.78, 3.147], [-2.518, 6.231, 3.147], [-1.259, 5.341, 3.147], [-2.518, 2.67, 3.147], [-6.294, 1.78, 3.147], [-7.553, 6.231, 3.147], [-6.294, 5.341, 3.147], [-7.553, 2.67, 3.147], [-3.777, 1.78, 3.147], [-5.036, 6.231, 3.147], [-3.777, 5.341, 3.147], [-5.036, 2.67, 3.147], [-0.008, 0.0, 4.407], [-7.559, 3.566, 4.407], [-6.301, 4.459, 4.41], [-2.527, 0.003, 4.402], [-3.78, 4.444, 4.408], [-5.043, 3.564, 4.406], [-6.299, 0.889, 4.402], [-3.784, 0.894, 4.41], [-2.519, 3.557, 4.406], [-1.263, 4.452, 4.407], [-5.036, 0.004, 4.409], [-1.264, 0.89, 4.409], [-6.3, 5.365, 5.669], [-2.522, 2.653, 5.666], [-6.301, 1.804, 5.658], [-2.525, 6.214, 5.659], [-7.553, 6.218, 5.676], [-5.049, 2.659, 5.672], [-3.77, 1.794, 5.678], [-1.278, 5.353, 5.674], [-0.016, 2.662, 5.687], [-3.788, 5.348, 5.689], [-1.262, 1.787, 5.694], [-5.034, 6.226, 5.692], [-1.237, 0.803, 6.864], [-0.029, 3.647, 6.86], [-3.807, 4.368, 6.861], [-5.015, 0.09, 6.862], [-6.339, 4.452, 6.884], [-2.564, 3.563, 6.883], [-6.258, 0.895, 6.879], [-2.481, 7.12, 6.881], [-7.503, 0.04, 6.903], [-5.092, 3.6, 6.902], [-3.727, 0.852, 6.903], [-1.316, 4.412, 6.903], [-2.968, 2.211, 8.443], [-2.068, 5.772, 8.443], [-6.743, 5.8, 8.443], [-5.846, 2.239, 8.443], [-0.689, 3.47, 8.738], [-4.347, 7.028, 8.737], [-0.571, 0.977, 8.738], [-4.465, 4.536, 8.739], [-2.518, 0.441, 10.509], [-2.518, 4.002, 10.51], [-6.294, 0.445, 10.509], [-6.295, 4.005, 10.51], [-4.406, 2.224, 10.586], [-0.63, 5.784, 10.586], [-0.63, 2.223, 10.846], [-4.406, 5.783, 10.846], [-0.623, 4.071, 12.52], [-6.294, 5.785, 12.498], [-4.4, 3.935, 12.521], [-2.518, 5.782, 12.498], [-0.635, 0.374, 12.52], [-6.295, 2.224, 12.498], [-4.412, 0.511, 12.52], [-2.518, 2.221, 12.498], [-0.629, 5.783, 14.477], [-6.297, 4.003, 14.428], [-4.406, 5.783, 14.378], [-2.52, 4.003, 14.428], [-0.629, 2.222, 14.378], [-6.291, 0.442, 14.428], [-4.406, 2.222, 14.477], [-2.515, 0.442, 14.428], [-0.624, 3.934, 16.334], [-6.295, 5.782, 16.357], [-4.4, 4.071, 16.334], [-2.518, 5.785, 16.358], [-0.636, 0.51, 16.335], [-6.294, 2.22, 16.358], [-4.412, 0.374, 16.335], [-2.518, 2.222, 16.357]]}}, {"contact_face": "(100)", "contact_strains_percent": [1.1, -4.7], "area_angstrom2": 53.8, "formula": "C144Au12Cu44", "electron_barrier_eV": 4.0, "hole_barrier_eV": 1.29, "interface_energy_J_per_m2": 4.56, "k_mesh": [6, 4, 1], "largest_force_eV_per_angstrom": 0.269, "relaxation_settled": true, "thickest_mixed_layer_angstrom": 0.0, "contact_atoms": 56, "contact_atoms_over_3.6_angstrom_from_the_semiconductors": 38, "structure_from_the_learned_potential": {"lattice_angstrom": [[5.035, 0.0, 0.0], [0.0, 10.682, 0.0], [1.253, 3.572, 28.741]], "species": ["Cu", "Cu", "Au", "Au", "Cu", "Cu", "Au", "Au", "Cu", "Cu", "Cu", "Cu", "Cu", "Cu", "Cu", "Cu", "C", "C", "C", "C", "C", "C", "C", "C", "C", "C", "C", "C", "C", "C", "C", "C", "C", "C", "C", "C", "C", "C", "C", "C", "C", "C", "C", "C", "C", "C", "C", "C", "C", "C", "C", "C", "C", "C", "C", "C", "C", "C", "C", "C", "C", "C", "C", "C", "C", "C", "C", "C", "C", "C", "C", "C", "C", "C", "C", "C", "C", "C", "C", "C", "C", "C", "C", "C", "C", "C", "C", "C", "C", "C", "C", "C", "C", "C", "C", "C", "C", "C", "C", "C", "C", "C", "C", "C", "C", "C", "C", "C", "C", "C", "C", "C", "C", "C", "C", "C", "C", "C", "C", "C", "C", "C", "C", "C", "C", "C", "C", "C", "C", "C", "C", "C", "C", "C", "C", "C", "C", "C", "C", "C", "C", "C", "C", "C", "C", "C", "C", "C", "C", "C", "C", "C", "C", "C", "C", "C", "C", "C", "C", "C", "Cu", "Cu", "Cu", "Cu", "Cu", "Cu", "Cu", "Cu", "Au", "Au", "Cu", "Cu", "Au", "Au", "Cu", "Cu", "Cu", "Cu", "Cu", "Cu", "Cu", "Cu", "Cu", "Cu", "Cu", "Au", "Cu", "Au", "Cu", "Au", "Cu", "Au", "Cu", "Cu", "Cu", "Cu", "Cu", "Cu", "Cu", "Cu"], "cartesian_positions_angstrom": [[3.98, 8.21, -10.707], [1.472, 0.295, -10.662], [1.458, 8.272, -10.647], [3.99, 0.247, -10.598], [1.379, 5.576, -10.472], [3.905, 2.909, -10.438], [3.906, 5.53, -10.433], [1.396, 2.942, -10.42], [3.148, 9.411, -8.718], [2.552, 7.029, -8.702], [0.635, 9.72, -8.696], [0.036, 7.218, -8.647], [0.062, 1.458, -8.6], [2.542, 1.21, -8.548], [0.038, 4.196, -8.386], [2.581, 4.209, -8.38], [5.039, 6.134, -6.965], [2.526, 6.126, -6.951], [2.534, 2.699, -6.918], [5.053, 2.69, -6.909], [3.788, 1.879, -6.907], [1.278, 1.878, -6.903], [1.265, 5.326, -6.88], [3.782, 5.315, -6.883], [3.771, 8.974, -6.813], [5.042, 9.724, -6.805], [2.522, 9.727, -6.814], [1.254, 8.982, -6.804], [3.774, 7.948, -5.695], [1.26, 7.94, -5.702], [2.52, 7.095, -5.694], [0.001, 7.093, -5.693], [0.008, 0.056, -5.678], [3.785, 0.91, -5.687], [2.524, 0.059, -5.68], [1.265, 0.912, -5.686], [1.263, 4.43, -5.647], [5.047, 3.583, -5.637], [3.784, 4.428, -5.643], [2.518, 3.582, -5.641], [1.261, 8.896, -4.414], [3.778, 8.9, -4.41], [2.514, 6.225, -4.408], [2.517, 9.794, -4.408], [5.035, 6.222, -4.407], [0.003, 9.791, -4.408], [1.259, 5.339, -4.396], [3.782, 1.791, -4.403], [1.263, 1.79, -4.404], [5.04, 2.666, -4.4], [3.774, 5.339, -4.385], [2.521, 2.667, -4.396], [0.0, 7.121, -3.147], [3.777, 4.451, -3.147], [0.0, 0.0, -3.147], [3.777, 8.011, -3.147], [0.0, 3.561, -3.147], [3.777, 0.89, -3.147], [2.518, 7.121, -3.147], [1.259, 4.451, -3.147], [2.518, 0.0, -3.147], [1.259, 8.011, -3.147], [2.518, 3.561, -3.147], [1.259, 0.89, -3.147], [1.259, 8.902, -1.888], [0.0, 6.231, -1.888], [1.259, 1.78, -1.888], [0.0, 9.792, -1.888], [1.259, 5.341, -1.888], [0.0, 2.67, -1.888], [3.777, 8.902, -1.888], [2.518, 6.231, -1.888], [3.777, 1.78, -1.888], [2.518, 9.792, -1.888], [3.777, 5.341, -1.888], [2.518, 2.67, -1.888], [2.518, 0.0, -0.629], [1.259, 8.011, -0.629], [2.518, 3.561, -0.629], [1.259, 0.89, -0.629], [2.518, 7.121, -0.629], [1.259, 4.451, -0.629], [0.0, 0.0, -0.629], [3.777, 8.011, -0.629], [0.0, 3.561, -0.629], [3.777, 0.89, -0.629], [0.0, 7.121, -0.629], [3.777, 4.451, -0.629], [3.777, 1.78, 0.629], [2.518, 9.792, 0.629], [3.777, 5.341, 0.629], [2.518, 2.67, 0.629], [3.777, 8.902, 0.629], [2.518, 6.231, 0.629], [1.259, 1.78, 0.629], [0.0, 9.792, 0.629], [1.259, 5.341, 0.629], [0.0, 2.67, 0.629], [1.259, 8.902, 0.629], [0.0, 6.231, 0.629], [0.0, 3.561, 1.888], [3.777, 0.89, 1.888], [0.0, 7.121, 1.888], [3.777, 4.451, 1.888], [0.0, 0.0, 1.888], [3.777, 8.011, 1.888], [2.518, 3.561, 1.888], [1.259, 0.89, 1.888], [2.518, 7.121, 1.888], [1.259, 4.451, 1.888], [2.518, 0.0, 1.888], [1.259, 8.011, 1.888], [1.259, 5.341, 3.147], [0.0, 2.67, 3.147], [1.259, 8.902, 3.147], [0.0, 6.231, 3.147], [1.259, 1.78, 3.147], [0.0, 9.792, 3.147], [3.777, 5.341, 3.147], [2.518, 2.67, 3.147], [3.777, 8.902, 3.147], [2.518, 6.231, 3.147], [3.777, 1.78, 3.147], [2.518, 9.792, 3.147], [0.004, 3.562, 4.394], [2.52, 3.563, 4.4], [1.262, 0.888, 4.4], [3.778, 0.888, 4.399], [3.779, 4.444, 4.41], [5.039, 0.007, 4.404], [1.263, 8.012, 4.411], [3.778, 8.013, 4.419], [2.522, 7.115, 4.415], [2.52, 0.004, 4.4], [1.26, 4.445, 4.408], [5.035, 7.117, 4.415], [1.262, 1.801, 5.648], [3.776, 1.802, 5.648], [5.038, 2.653, 5.649], [2.516, 2.655, 5.651], [1.265, 8.959, 5.688], [3.782, 8.959, 5.682], [1.258, 5.317, 5.693], [3.776, 5.318, 5.694], [5.039, 9.81, 5.693], [2.527, 9.815, 5.695], [5.033, 6.17, 5.7], [2.516, 6.167, 5.709], [2.512, 7.204, 6.809], [1.264, 7.939, 6.811], [5.03, 7.19, 6.818], [3.784, 7.943, 6.813], [5.042, 3.54, 6.887], [2.521, 3.547, 6.886], [2.538, 0.101, 6.914], [5.046, 0.097, 6.913], [3.795, 0.922, 6.927], [1.274, 0.91, 6.92], [3.783, 4.346, 6.952], [1.264, 4.358, 6.966], [3.843, 2.428, 8.388], [1.299, 2.415, 8.394], [3.808, 10.134, 8.567], [1.325, 10.362, 8.611], [1.29, 5.444, 8.648], [1.903, 7.946, 8.699], [3.806, 5.259, 8.702], [4.415, 7.644, 8.722], [2.652, 1.171, 10.431], [0.128, 3.758, 10.436], [0.126, 1.134, 10.449], [2.637, 3.806, 10.476], [0.212, 9.156, 10.608], [2.716, 6.501, 10.653], [2.73, 9.204, 10.672], [0.203, 6.437, 10.712], [3.969, 7.84, 12.511], [3.946, 5.079, 12.454], [1.432, 5.08, 12.447], [1.407, 2.463, 12.41], [3.924, 2.464, 12.407], [3.958, 10.546, 12.449], [1.436, 10.545, 12.459], [1.447, 7.843, 12.515], [0.175, 6.482, 14.375], [2.694, 6.48, 14.376], [2.691, 3.814, 14.358], [0.173, 3.816, 14.354], [0.174, 1.142, 14.372], [2.693, 1.14, 14.372], [2.691, 9.154, 14.39], [0.173, 9.155, 14.394], [3.922, 7.804, 16.34], [3.957, 5.206, 16.3], [1.434, 5.205, 16.29], [1.444, 2.505, 16.232], [3.966, 2.502, 16.236], [3.942, 10.422, 16.291], [1.428, 10.423, 16.299], [1.406, 7.804, 16.337]]}, "structure_relaxed_in_r2scan": {"lattice_angstrom": [[5.035, 0.0, 0.0], [0.0, 10.682, 0.0], [1.247, 3.579, 28.738]], "species": ["Cu", "Cu", "Au", "Au", "Cu", "Cu", "Au", "Au", "Cu", "Cu", "Cu", "Cu", "Cu", "Cu", "Cu", "Cu", "C", "C", "C", "C", "C", "C", "C", "C", "C", "C", "C", "C", "C", "C", "C", "C", "C", "C", "C", "C", "C", "C", "C", "C", "C", "C", "C", "C", "C", "C", "C", "C", "C", "C", "C", "C", "C", "C", "C", "C", "C", "C", "C", "C", "C", "C", "C", "C", "C", "C", "C", "C", "C", "C", "C", "C", "C", "C", "C", "C", "C", "C", "C", "C", "C", "C", "C", "C", "C", "C", "C", "C", "C", "C", "C", "C", "C", "C", "C", "C", "C", "C", "C", "C", "C", "C", "C", "C", "C", "C", "C", "C", "C", "C", "C", "C", "C", "C", "C", "C", "C", "C", "C", "C", "C", "C", "C", "C", "C", "C", "C", "C", "C", "C", "C", "C", "C", "C", "C", "C", "C", "C", "C", "C", "C", "C", "C", "C", "C", "C", "C", "C", "C", "C", "C", "C", "C", "C", "C", "C", "C", "C", "C", "C", "Cu", "Cu", "Cu", "Cu", "Cu", "Cu", "Cu", "Cu", "Au", "Au", "Cu", "Cu", "Au", "Au", "Cu", "Cu", "Cu", "Cu", "Cu", "Cu", "Cu", "Cu", "Cu", "Cu", "Cu", "Au", "Cu", "Au", "Cu", "Au", "Cu", "Au", "Cu", "Cu", "Cu", "Cu", "Cu", "Cu", "Cu", "Cu"], "cartesian_positions_angstrom": [[4.04, 8.191, -10.705], [1.502, 0.268, -10.676], [1.517, 8.25, -10.644], [4.018, 0.217, -10.615], [1.436, 5.556, -10.499], [3.939, 2.874, -10.48], [3.964, 5.495, -10.455], [1.43, 2.924, -10.442], [3.145, 9.384, -8.729], [2.617, 6.972, -8.704], [0.624, 9.701, -8.715], [0.11, 7.182, -8.644], [0.087, 1.423, -8.621], [2.573, 1.182, -8.563], [0.08, 4.191, -8.392], [2.615, 4.205, -8.375], [5.04, 6.134, -6.934], [2.521, 6.125, -6.918], [2.531, 2.7, -6.885], [5.045, 2.689, -6.89], [3.782, 1.878, -6.901], [1.273, 1.878, -6.9], [1.26, 5.32, -6.858], [3.778, 5.316, -6.864], [3.767, 8.966, -6.814], [5.04, 9.734, -6.81], [2.52, 9.73, -6.816], [1.242, 8.972, -6.806], [3.776, 7.953, -5.703], [1.259, 7.954, -5.699], [2.518, 7.095, -5.697], [0.003, 7.093, -5.691], [0.003, 0.058, -5.691], [3.776, 0.915, -5.694], [2.518, 0.052, -5.691], [1.263, 0.917, -5.694], [1.266, 4.432, -5.638], [5.044, 3.578, -5.639], [3.783, 4.435, -5.636], [2.525, 3.578, -5.633], [1.253, 8.903, -4.419], [3.773, 8.896, -4.422], [2.522, 6.226, -4.409], [2.517, 9.795, -4.419], [5.04, 6.226, -4.408], [-0.005, 9.798, -4.419], [1.263, 5.345, -4.395], [3.791, 1.788, -4.405], [1.274, 1.786, -4.406], [5.051, 2.667, -4.398], [3.782, 5.345, -4.393], [2.531, 2.668, -4.396], [0.0, 7.121, -3.147], [3.777, 4.451, -3.147], [0.0, 0.0, -3.147], [3.777, 8.011, -3.147], [0.0, 3.561, -3.147], [3.777, 0.89, -3.147], [2.518, 7.121, -3.147], [1.259, 4.451, -3.147], [2.518, 0.0, -3.147], [1.259, 8.011, -3.147], [2.518, 3.561, -3.147], [1.259, 0.89, -3.147], [1.259, 8.902, -1.888], [0.0, 6.231, -1.888], [1.259, 1.78, -1.888], [0.0, 9.792, -1.888], [1.259, 5.341, -1.888], [0.0, 2.67, -1.888], [3.777, 8.902, -1.888], [2.518, 6.231, -1.888], [3.777, 1.78, -1.888], [2.518, 9.792, -1.888], [3.777, 5.341, -1.888], [2.518, 2.67, -1.888], [2.518, 0.0, -0.629], [1.259, 8.011, -0.629], [2.518, 3.561, -0.629], [1.259, 0.89, -0.629], [2.518, 7.121, -0.629], [1.259, 4.451, -0.629], [0.0, 0.0, -0.629], [3.777, 8.011, -0.629], [0.0, 3.561, -0.629], [3.777, 0.89, -0.629], [0.0, 7.121, -0.629], [3.777, 4.451, -0.629], [3.777, 1.78, 0.629], [2.518, 9.792, 0.629], [3.777, 5.341, 0.629], [2.518, 2.67, 0.629], [3.777, 8.902, 0.629], [2.518, 6.231, 0.629], [1.259, 1.78, 0.629], [0.0, 9.792, 0.629], [1.259, 5.341, 0.629], [0.0, 2.67, 0.629], [1.259, 8.902, 0.629], [0.0, 6.231, 0.629], [0.0, 3.561, 1.888], [3.777, 0.89, 1.888], [0.0, 7.121, 1.888], [3.777, 4.451, 1.888], [0.0, 0.0, 1.888], [3.777, 8.011, 1.888], [2.518, 3.561, 1.888], [1.259, 0.89, 1.888], [2.518, 7.121, 1.888], [1.259, 4.451, 1.888], [2.518, 0.0, 1.888], [1.259, 8.011, 1.888], [1.259, 5.341, 3.147], [0.0, 2.67, 3.147], [1.259, 8.902, 3.147], [0.0, 6.231, 3.147], [1.259, 1.78, 3.147], [0.0, 9.792, 3.147], [3.777, 5.341, 3.147], [2.518, 2.67, 3.147], [3.777, 8.902, 3.147], [2.518, 6.231, 3.147], [3.777, 1.78, 3.147], [2.518, 9.792, 3.147], [0.01, 3.567, 4.391], [2.529, 3.565, 4.392], [1.27, 0.886, 4.4], [3.782, 0.888, 4.397], [3.785, 4.448, 4.409], [5.043, 0.012, 4.402], [1.262, 8.016, 4.418], [3.775, 8.015, 4.419], [2.516, 7.116, 4.422], [2.527, 0.003, 4.407], [1.269, 4.447, 4.408], [5.035, 7.121, 4.419], [1.262, 1.799, 5.638], [3.782, 1.8, 5.632], [5.039, 2.659, 5.635], [2.52, 2.653, 5.637], [1.265, 8.959, 5.689], [3.789, 8.957, 5.691], [1.261, 5.316, 5.689], [3.784, 5.322, 5.692], [5.044, 9.824, 5.692], [2.528, 9.814, 5.694], [5.039, 6.181, 5.701], [2.519, 6.172, 5.704], [2.506, 7.194, 6.807], [1.268, 7.955, 6.809], [5.028, 7.192, 6.813], [3.781, 7.954, 6.817], [5.037, 3.542, 6.863], [2.521, 3.544, 6.857], [2.533, 0.097, 6.898], [5.041, 0.102, 6.9], [3.789, 0.922, 6.883], [1.27, 0.91, 6.888], [3.78, 4.352, 6.917], [1.264, 4.358, 6.932], [3.872, 2.43, 8.373], [1.336, 2.417, 8.389], [3.83, 10.101, 8.566], [1.344, 10.336, 8.623], [1.365, 5.414, 8.639], [1.884, 7.935, 8.714], [3.87, 5.21, 8.699], [4.406, 7.623, 8.728], [2.683, 1.161, 10.444], [0.181, 3.729, 10.449], [0.156, 1.108, 10.479], [2.688, 3.793, 10.496], [0.235, 9.133, 10.616], [2.77, 6.485, 10.642], [2.754, 9.186, 10.675], [0.257, 6.424, 10.703], [4.005, 7.823, 12.51], [3.996, 5.067, 12.454], [1.485, 5.059, 12.445], [1.444, 2.445, 12.425], [3.961, 2.452, 12.423], [3.992, 10.532, 12.453], [1.469, 10.528, 12.464], [1.486, 7.822, 12.509], [0.213, 6.468, 14.359], [2.731, 6.46, 14.359], [2.729, 3.794, 14.362], [0.211, 3.804, 14.356], [0.212, 1.128, 14.378], [2.73, 1.12, 14.377], [2.729, 9.134, 14.375], [0.211, 9.145, 14.381], [3.959, 7.792, 16.314], [3.99, 5.192, 16.285], [1.467, 5.188, 16.274], [1.483, 2.484, 16.228], [4.002, 2.485, 16.228], [3.992, 10.41, 16.282], [1.482, 10.402, 16.291], [1.443, 7.786, 16.311]]}}, {"contact_face": "(110)", "contact_strains_percent": [-4.7, -4.7], "area_angstrom2": 35.9, "formula": "C96Au8Cu28", "electron_barrier_eV": 4.11, "hole_barrier_eV": 1.18, "interface_energy_J_per_m2": 4.45, "k_mesh": [6, 6, 1], "largest_force_eV_per_angstrom": 0.264, "relaxation_settled": true, "thickest_mixed_layer_angstrom": 0.0, "contact_atoms": 36, "contact_atoms_over_3.6_angstrom_from_the_semiconductors": 20, "structure_from_the_learned_potential": {"lattice_angstrom": [[5.035, 3.561, 0.0], [-5.035, 3.561, 0.0], [-0.003, 2.098, 28.089]], "species": ["Cu", "Cu", "Cu", "Cu", "Au", "Au", "Cu", "Cu", "Cu", "Cu", "Cu", "Cu", "C", "C", "C", "C", "C", "C", "C", "C", "C", "C", "C", "C", "C", "C", "C", "C", "C", "C", "C", "C", "C", "C", "C", "C", "C", "C", "C", "C", "C", "C", "C", "C", "C", "C", "C", "C", "C", "C", "C", "C", "C", "C", "C", "C", "C", "C", "C", "C", "C", "C", "C", "C", "C", "C", "C", "C", "C", "C", "C", "C", "C", "C", "C", "C", "C", "C", "C", "C", "C", "C", "C", "C", "C", "C", "C", "C", "C", "C", "C", "C", "C", "C", "C", "C", "C", "C", "C", "C", "C", "C", "C", "C", "C", "C", "C", "C", "Cu", "Cu", "Cu", "Cu", "Cu", "Cu", "Au", "Au", "Cu", "Cu", "Cu", "Cu", "Cu", "Cu", "Au", "Au", "Cu", "Cu", "Cu", "Cu", "Cu", "Cu", "Au", "Au"], "cartesian_positions_angstrom": [[3.758, 3.843, -11.207], [1.257, 3.843, -11.207], [-1.277, 3.843, -11.207], [-3.778, 3.843, -11.207], [-0.01, 2.069, -9.842], [-0.01, 5.629, -9.842], [2.507, 2.066, -9.822], [-2.528, 2.066, -9.822], [-1.298, 3.874, -8.355], [3.737, 3.872, -8.354], [-3.766, 3.872, -8.353], [1.27, 3.872, -8.353], [-1.268, 1.81, -6.934], [1.256, 5.368, -6.929], [-2.524, 2.644, -6.92], [-1.266, 5.37, -6.931], [1.252, 1.809, -6.93], [2.511, 2.643, -6.916], [-0.004, 6.19, -6.911], [-0.007, 2.629, -6.913], [-2.522, 3.571, -5.672], [-0.006, 0.017, -5.674], [3.768, 4.446, -5.671], [-0.006, 3.573, -5.677], [2.513, 3.571, -5.668], [-1.266, 4.441, -5.671], [1.255, 4.442, -5.665], [-3.778, 4.442, -5.67], [-0.005, 6.229, -4.408], [-2.519, 2.669, -4.408], [-1.263, 5.34, -4.41], [1.258, 5.346, -4.405], [-0.007, 2.669, -4.412], [-1.264, 1.782, -4.408], [1.253, 1.782, -4.411], [2.515, 2.669, -4.405], [-2.518, 3.561, -3.147], [1.259, 4.451, -3.147], [0.0, 0.0, -3.147], [-1.259, 4.451, -3.147], [0.0, 3.561, -3.147], [-1.259, 0.89, -3.147], [2.518, 3.561, -3.147], [1.259, 0.89, -3.147], [-1.259, 5.341, -1.888], [-2.518, 2.67, -1.888], [1.259, 1.78, -1.888], [0.0, 6.231, -1.888], [1.259, 5.341, -1.888], [0.0, 2.67, -1.888], [-1.259, 1.78, -1.888], [2.518, 2.67, -1.888], [0.0, 0.0, -0.629], [-1.259, 4.451, -0.629], [2.518, 3.561, -0.629], [1.259, 0.89, -0.629], [-2.518, 3.561, -0.629], [1.259, 4.451, -0.629], [0.0, 3.561, -0.629], [-1.259, 0.89, -0.629], [1.259, 1.78, 0.629], [0.0, 6.231, 0.629], [-1.259, 1.78, 0.629], [2.518, 2.67, 0.629], [-1.259, 5.341, 0.629], [-2.518, 2.67, 0.629], [1.259, 5.341, 0.629], [0.0, 2.67, 0.629], [2.518, 3.561, 1.888], [1.259, 0.89, 1.888], [0.0, 3.561, 1.888], [-1.259, 0.89, 1.888], [0.0, 0.0, 1.888], [-1.259, 4.451, 1.888], [-2.518, 3.561, 1.888], [1.259, 4.451, 1.888], [-1.259, 1.78, 3.147], [2.518, 2.67, 3.147], [1.259, 5.341, 3.147], [0.0, 2.67, 3.147], [1.259, 1.78, 3.147], [0.0, 6.231, 3.147], [-1.259, 5.341, 3.147], [-2.518, 2.67, 3.147], [2.518, 3.564, 4.406], [0.0, 3.561, 4.404], [-3.776, 4.452, 4.408], [0.005, 0.003, 4.407], [1.259, 4.448, 4.408], [-1.261, 4.448, 4.402], [-2.521, 3.56, 4.406], [3.78, 4.445, 4.406], [-0.004, 2.66, 5.668], [-1.26, 5.349, 5.666], [1.256, 5.347, 5.667], [1.256, 1.794, 5.666], [2.517, 2.661, 5.671], [-1.259, 1.784, 5.668], [-0.001, 6.219, 5.668], [-2.518, 2.654, 5.671], [-2.516, 3.599, 6.904], [2.517, 3.6, 6.905], [-0.003, 3.584, 6.916], [-0.004, 0.025, 6.916], [-1.258, 4.419, 6.929], [3.776, 4.417, 6.93], [1.253, 4.415, 6.928], [-3.781, 4.416, 6.926], [-1.238, 5.909, 8.354], [-1.238, 2.348, 8.354], [1.228, 5.907, 8.354], [1.228, 2.346, 8.353], [-0.005, 4.157, 9.824], [-0.005, 0.597, 9.824], [2.513, 4.152, 9.842], [-2.522, 4.152, 9.842], [1.244, 2.379, 11.209], [1.244, 5.939, 11.209], [-1.258, 2.379, 11.21], [-1.258, 5.939, 11.21], [2.51, 4.161, 12.634], [-2.525, 4.161, 12.634], [-0.007, 4.16, 12.645], [-0.007, 0.6, 12.645], [-1.269, 2.379, 14.045], [1.248, 2.379, 14.047], [-1.269, 5.94, 14.044], [1.248, 5.94, 14.047], [-0.01, 4.161, 15.456], [-0.01, 0.6, 15.456], [-2.527, 4.159, 15.445], [2.508, 4.159, 15.445]]}, "structure_relaxed_in_r2scan": {"lattice_angstrom": [[5.035, 3.561, 0.0], [-5.035, 3.561, 0.0], [-0.001, 2.087, 28.298]], "species": ["Cu", "Cu", "Cu", "Cu", "Au", "Au", "Cu", "Cu", "Cu", "Cu", "Cu", "Cu", "C", "C", "C", "C", "C", "C", "C", "C", "C", "C", "C", "C", "C", "C", "C", "C", "C", "C", "C", "C", "C", "C", "C", "C", "C", "C", "C", "C", "C", "C", "C", "C", "C", "C", "C", "C", "C", "C", "C", "C", "C", "C", "C", "C", "C", "C", "C", "C", "C", "C", "C", "C", "C", "C", "C", "C", "C", "C", "C", "C", "C", "C", "C", "C", "C", "C", "C", "C", "C", "C", "C", "C", "C", "C", "C", "C", "C", "C", "C", "C", "C", "C", "C", "C", "C", "C", "C", "C", "C", "C", "C", "C", "C", "C", "C", "C", "Cu", "Cu", "Cu", "Cu", "Cu", "Cu", "Au", "Au", "Cu", "Cu", "Cu", "Cu", "Cu", "Cu", "Au", "Au", "Cu", "Cu", "Cu", "Cu", "Cu", "Cu", "Au", "Au"], "cartesian_positions_angstrom": [[3.754, 3.86, -11.274], [1.275, 3.86, -11.274], [-1.281, 3.86, -11.273], [-3.761, 3.86, -11.274], [-0.004, 2.088, -9.934], [-0.003, 5.649, -9.934], [2.514, 2.078, -9.872], [-2.521, 2.078, -9.872], [-1.277, 3.89, -8.377], [3.758, 3.89, -8.377], [-3.766, 3.89, -8.378], [1.27, 3.89, -8.378], [-1.263, 1.817, -6.909], [1.255, 5.375, -6.906], [-2.523, 2.636, -6.897], [-1.263, 5.376, -6.907], [1.256, 1.814, -6.907], [2.513, 2.637, -6.895], [-0.004, 6.198, -6.89], [-0.003, 2.635, -6.891], [-2.519, 3.575, -5.676], [-0.004, 0.019, -5.676], [3.774, 4.451, -5.667], [0.0, 3.57, -5.674], [2.52, 3.575, -5.673], [-1.258, 4.441, -5.672], [1.258, 4.442, -5.668], [-3.777, 4.446, -5.667], [-0.004, 6.235, -4.411], [-2.525, 2.673, -4.409], [-1.258, 5.34, -4.408], [1.254, 5.346, -4.405], [-0.001, 2.669, -4.407], [-1.265, 1.789, -4.402], [1.261, 1.787, -4.404], [2.522, 2.67, -4.407], [-2.518, 3.561, -3.147], [1.259, 4.451, -3.147], [0.0, 0.0, -3.147], [-1.259, 4.451, -3.147], [0.0, 3.561, -3.147], [-1.259, 0.89, -3.147], [2.518, 3.561, -3.147], [1.259, 0.89, -3.147], [-1.259, 5.341, -1.888], [-2.518, 2.67, -1.888], [1.259, 1.78, -1.888], [0.0, 6.231, -1.888], [1.259, 5.341, -1.888], [0.0, 2.67, -1.888], [-1.259, 1.78, -1.888], [2.518, 2.67, -1.888], [0.0, 0.0, -0.629], [-1.259, 4.451, -0.629], [2.518, 3.561, -0.629], [1.259, 0.89, -0.629], [-2.518, 3.561, -0.629], [1.259, 4.451, -0.629], [0.0, 3.561, -0.629], [-1.259, 0.89, -0.629], [1.259, 1.78, 0.629], [0.0, 6.231, 0.629], [-1.259, 1.78, 0.629], [2.518, 2.67, 0.629], [-1.259, 5.341, 0.629], [-2.518, 2.67, 0.629], [1.259, 5.341, 0.629], [0.0, 2.67, 0.629], [2.518, 3.561, 1.888], [1.259, 0.89, 1.888], [0.0, 3.561, 1.888], [-1.259, 0.89, 1.888], [0.0, 0.0, 1.888], [-1.259, 4.451, 1.888], [-2.518, 3.561, 1.888], [1.259, 4.451, 1.888], [-1.259, 1.78, 3.147], [2.518, 2.67, 3.147], [1.259, 5.341, 3.147], [0.0, 2.67, 3.147], [1.259, 1.78, 3.147], [0.0, 6.231, 3.147], [-1.259, 5.341, 3.147], [-2.518, 2.67, 3.147], [2.517, 3.561, 4.406], [-0.004, 3.562, 4.407], [-3.772, 4.448, 4.406], [0.007, -0.0, 4.408], [1.256, 4.443, 4.402], [-1.263, 4.448, 4.407], [-2.518, 3.557, 4.409], [3.78, 4.442, 4.403], [-0.003, 2.656, 5.671], [-1.26, 5.349, 5.67], [1.26, 5.343, 5.666], [1.257, 1.789, 5.668], [2.516, 2.658, 5.671], [-1.257, 1.781, 5.667], [0.002, 6.214, 5.672], [-2.516, 2.651, 5.672], [-2.517, 3.591, 6.888], [2.518, 3.592, 6.888], [-0.0, 3.591, 6.894], [0.001, 0.031, 6.894], [-1.258, 4.412, 6.905], [3.778, 4.412, 6.905], [1.258, 4.412, 6.904], [-3.776, 4.413, 6.904], [-1.247, 5.899, 8.376], [-1.247, 2.338, 8.376], [1.241, 5.899, 8.376], [1.241, 2.338, 8.376], [-0.004, 4.15, 9.87], [-0.004, 0.589, 9.87], [2.514, 4.141, 9.932], [-2.521, 4.141, 9.932], [1.235, 2.369, 11.27], [1.236, 5.93, 11.271], [-1.243, 2.37, 11.271], [-1.243, 5.93, 11.271], [2.514, 4.156, 12.737], [-2.522, 4.156, 12.737], [-0.004, 4.155, 12.736], [-0.004, 0.595, 12.736], [-1.263, 2.378, 14.147], [1.255, 2.378, 14.147], [-1.263, 5.938, 14.147], [1.255, 5.938, 14.147], [-0.004, 4.16, 15.558], [-0.004, 0.599, 15.558], [-2.522, 4.161, 15.559], [2.513, 4.161, 15.56]]}}], "run_times": ["structure search with the learned potential PET-MAD, 4 runs (132 to 200 atoms): 1,001 to 1,537 s each on 16 vCPUs (AMD EPYC).", "r²SCAN relaxation in our DFT code, 3 runs (132 to 200 atoms): 238 to 510 s each on 16 vCPUs (AMD EPYC).", "r²SCAN single point in our DFT code (200 atoms): 668 s on 16 vCPUs (AMD EPYC).", "r²SCAN single point in our DFT code, 2 runs (132 to 200 atoms): 180 to 238 s each on 16 vCPUs (AMD EPYC)."]}